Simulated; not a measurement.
{"formula": "Nb2Co2Au", "space_group": "P4/mbm", "property": "magnetic moments under pressure", "method": {"name": "r²SCAN, from cells of slightly less and more volume with the shape and atoms relaxed, at 0 K", "program": "dft", "known_error": "In our tests of r²SCAN on three strongly magnetic metals, the net moment's fall with pressure was within 12% of the measured one in two of them, but three times too small in YFe₂, and in 29 crystals whose d ln m/d ln V was 1 or more, another meta-GGA found no magnetic order in half, and typically differed by a factor of two in the rest."}, "notes": ["The values leave out spin–orbit coupling.", "The remaining notes are on the crystal's structure and ground state.", "r²SCAN puts the magnetic metals Cr, Fe and Co too low in energy beside many of their compounds, so one that has been made can seem unstable, most of all where that element is among its competing phases.", "r²SCAN can give a metal moments that are too large, or that the real one lacks, and can choose the wrong order."], "values": {"log_moment_slope_with_log_volume": 3.24, "hydrostatic_bulk_modulus_GPa": 192}, "structure": {"cell": {"a": 6.973, "c": 3.033}, "sites": [["Nb", "4g", 0.1679, 0.6679, 0], ["Co", "4h", 0.3693, 0.8693, 0.5], ["Au", "2b", 0, 0, 0.5]], "relaxed_in": "r²SCAN", "starting_structure": "a calculated one from the Open Quantum Materials Database"}, "ground_state": {"method": "r²SCAN", "program": "dft", "energy_above_hull_meV_per_atom": 12, "magnetic_order": "antiferromagnetic"}, "notes_on_the_results": {"notes": ["With 2% less and more volume (steps of 0.02 in ln V), and the shape and atoms relaxed, in the same magnetic order, the pressure changes by +4.03 and −3.64 GPa, which is a bulk modulus of 192 GPa. Each 1% of volume changes a by 0.33% and c by 0.34%.", "The integral of the spin density's size, which is 0.55 μB per atom, changes by −6.49% when squeezed and by +6.49% when stretched, so d ln m/d ln V is 3.24."]}, "run_times": {"this_property": ["r²SCAN relaxation in a fixed cell, 5 runs (10 atoms, 550 k-points, spin-polarised): from 19 s (1 step) to 46 s (4 steps) on 16 vCPUs (AMD EPYC), summing to 2.5 min."]}}